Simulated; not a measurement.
{"formula": "Ag2AuBi", "space_group": "P4/mmm", "property": "relaxed structure and formation energy", "method": {"name": "r²SCAN", "program": "dft", "known_error": "On compounds other than oxides and halides in our tests, it missed measured formation enthalpies by 0.06 eV per atom and volumes by 1.6% on average. Its competing phases and elements may have used any of our builds. Put on one zero, their energies agreed within 0.13 meV per atom in nine of ten, but about one magnetic run in fifty ended in another state."}, "notes": ["A learned potential took the relaxation's first steps, and DFT finished it. No distortion of lower symmetry was looked for, except any that an order of spins or orbitals brings, so the crystal may be unstable against one.", "The values with spin–orbit coupling rest on a further run, with no atom moved. All the others leave it out. In our tests on four compounds of Pb, formation energies lay 0.12 eV per atom below measured enthalpies on average without the coupling, and 0.03 below with it.", "The hull is built from a list of measured and predicted phases of these elements, in the same method. Most of those were relaxed by a learned potential and then loosely by DFT, which in a few left the potential's cell as it was.", "In our tests the cohesive energies of 22 transition metals missed by 0.4 eV per atom on average, and a compound carries its elements' errors in proportion.", "Without spin–orbit coupling, which lowers free atoms of Tl, Pb, Bi and Po, the cohesive energy is too high.", "The states at the Fermi level are averaged over about 0.1 eV.", "The formation energy is relative to fcc Ag, fcc Au and rhombohedral Bi.", "Our list of phases has no other structure of this formula, so none was compared."], "values": {"formation_energy_eV_per_atom": 0.076, "energy_above_hull_meV_per_atom": 125, "cohesive_energy_eV_per_atom": 2.79, "band_gap_eV": 0.0, "states_at_fermi_level_per_eV_per_atom": 0.3, "unenhanced_sommerfeld_coefficient_mJ_per_K2_per_mol_of_atoms": 0.7, "density_g_per_cm3": 12.64, "volume_Å3_per_atom": 20.42, "magnetic_order": "none", "formation_energy_with_spin_orbit_eV_per_atom": 0.119, "band_gap_with_spin_orbit_eV": 0.0, "states_at_fermi_level_with_spin_orbit_per_eV_per_atom": 0.32, "dimensions_of_bonding": 3, "is_polar": false, "nearest_neighbours_Å": {"Ag–Ag": 3.05, "Au–Bi": 3.05}, "neighbours": {"Ag": "4 Ag at 3.05 Å, 4 Au at 3.08 Å and 4 Bi at 3.08 Å [cuboctahedron]", "Au": "4 Bi at 3.05 Å and 8 Ag at 3.08 Å [cuboctahedron]", "Bi": "4 Au at 3.05 Å and 8 Ag at 3.08 Å [cuboctahedron]"}, "lowest_mixture_of_other_formulas": [{"formula": "Ag3Au", "space_group": "Pm-3m", "share_of_atoms": 0.4, "formation_energy_eV_per_atom": -0.059, "structure_is_from": "the Materials Project"}, {"formula": "Ag4Au3", "space_group": "Immm", "share_of_atoms": 0.35, "formation_energy_eV_per_atom": -0.074, "structure_is_from": "Alexandria"}, {"formula": "Bi", "share_of_atoms": 0.25}], "energy_above_that_mixture_meV_per_atom": 125}, "structure": {"cell": {"a": 4.315, "c": 4.387}, "sites": [["Ag", "2e", 0, 0.5, 0.5], ["Au", "1a", 0, 0, 0], ["Bi", "1c", 0.5, 0.5, 0]], "relaxed_in": "r²SCAN", "before_relaxation": {"source": "a calculated one from the Alexandria database", "space_group": "P4/mmm", "cell": {"a": 4.371, "c": 4.407}, "sites": [["Ag", "2e", 0, 0.5, 0.5], ["Au", "1a", 0, 0, 0], ["Bi", "1c", 0.5, 0.5, 0]]}}, "notes_on_the_results": {"notes": ["No lower state came from starting with parallel spins."]}, "run_times": {"relaxation_and_ground_state": ["The learned potential PET-MAD, first guess at the structure, which DFT may not use (4 atoms): 12 s on 4 vCPUs (Intel Xeon).", "r²SCAN single point, 4 runs (4 atoms): from 6 s (392 k-points, light settings) to 8 s (392 k-points, spin-polarised, light settings) on 4 vCPUs (Intel Xeon), summing to 30 s.", "r²SCAN relaxation (4 atoms, 432 k-points, 5 steps): 13 s on 4 vCPUs (Intel Xeon).", "r²SCAN relaxation (4 atoms, 2,592 k-points, 6 steps): 9 s on 16 vCPUs (AMD EPYC).", "r²SCAN single point with band energies (4 atoms, 588 k-points, bands at 249 k-points): 9 s on 4 vCPUs (Intel Xeon).", "r²SCAN single point with density of states (4 atoms, 13×13×13 k-mesh): 16 s on 4 vCPUs (AMD EPYC).", "r²SCAN+SOC single point with density of states (4 atoms, 13×13×13 k-mesh): 26 s on 16 vCPUs (Intel Xeon).", "Together these used 15 vCPU-minutes."]}}